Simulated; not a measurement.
{"material": "amorphous Ta₅₀Ti₃₀La₂₀ oxide", "nominal_atomic_percent": {"La": 6.35, "O": 68.25, "Ta": 15.87, "Ti": 9.52}, "how_its_cells_were_made": "The learned potential PET-MAD-S 1.6 cooled 6 melts of about 99 atoms (starting temperature 3900 to 4300 K) at 86 to 95 K/ps, with its pressure corrected to DFT's, to 45% of their starting temperature, and then to 300 K in a few ps. VASP, in r²SCAN+rVV10 without spin, then relaxed each glass's atoms and volume at 0 K. Springs kept the hot anions from pairing. So fast a quench leaves more disorder than a real glass has, and the composition may really crystallise or unmix.", "cell": "Number 2 of 6. One cell's values scatter about the glass's.", "atoms_in_the_cell": {"La": 6, "O": 67, "Ta": 16, "Ti": 9}, "structure": {"method": "A learned potential's quench, last relaxed in r²SCAN+rVV10 by our DFT code.", "cubic_cell_side_angstrom": 10.839, "positions_angstrom": {"La": [[10.67, 8.9, 0.18], [3.31, 5.02, 2.4], [6.3, 5.54, 7.14], [3.7, 0.08, 9.36], [1.87, 4.18, 5.85], [8.74, 9.56, 5.36]], "O": [[1.78, 10.28, 8.11], [3.25, 2.74, 1.38], [7.2, 3.21, 3.94], [9.06, 7.13, 10.7], [8.15, 1.29, 10.75], [4.84, 1.17, 3.65], [3.92, 0.15, 1.04], [0.7, 6.52, 10.67], [5.53, 5.11, 5.07], [6.69, 7.04, 9.43], [8.98, 5.76, 8.77], [5.96, 4.07, 9.06], [10.4, 1.61, 2.99], [3.5, 2.54, 9.55], [8.56, 2.9, 2.02], [3.73, 4.52, 7.47], [4.74, 8.89, 10.77], [1.66, 1.04, 10.76], [8.41, 9.35, 9.85], [1.22, 2.35, 8.47], [4.62, 7.68, 6.05], [3.58, 7.01, 0.94], [6.49, 1.33, 8.76], [5.69, 5.53, 1.14], [2.17, 1.13, 3.32], [9.7, 3.85, 4.42], [1.79, 1.48, 6.01], [2.54, 4.73, 10.37], [10.14, 0.16, 1.07], [9.99, 8.2, 2.23], [7.68, 5.59, 2.9], [10.11, 2.48, 6.63], [1.44, 7.93, 5.76], [7.98, 4.39, 0.18], [4.29, 6.26, 9.47], [7.86, 10.48, 7.5], [8.38, 10.5, 3.19], [5.18, 3.64, 2.79], [6.3, 10.08, 5.57], [3.62, 3.0, 4.87], [3.19, 9.88, 5.0], [8.64, 2.92, 8.73], [8.36, 4.5, 6.58], [5.28, 9.86, 8.04], [6.92, 8.12, 1.19], [2.7, 7.98, 3.01], [10.14, 0.42, 8.81], [6.35, 2.85, 6.36], [6.04, 2.67, 0.71], [10.8, 10.24, 6.34], [2.27, 8.73, 10.58], [4.51, 1.0, 6.5], [1.32, 4.17, 3.4], [6.63, 0.36, 1.73], [2.97, 5.97, 4.62], [4.92, 9.14, 2.69], [0.37, 5.08, 7.26], [0.61, 2.88, 1.14], [9.7, 7.2, 4.83], [1.6, 9.93, 1.79], [7.53, 8.19, 3.73], [10.03, 5.31, 1.83], [8.0, 1.21, 5.64], [7.43, 7.81, 7.12], [10.77, 4.09, 9.82], [10.2, 8.24, 8.24], [2.07, 7.49, 8.31]], "Ta": [[6.4, 0.9, 6.83], [4.75, 1.69, 1.83], [7.27, 2.92, 9.91], [8.59, 0.98, 1.85], [3.34, 9.05, 1.49], [0.92, 8.77, 7.38], [6.94, 4.18, 2.03], [1.61, 2.94, 10.25], [2.46, 6.84, 10.04], [8.99, 7.04, 3.2], [10.5, 3.66, 2.78], [5.61, 7.18, 0.1], [0.34, 1.11, 7.29], [3.29, 0.91, 4.94], [1.06, 0.94, 1.82], [3.07, 7.84, 4.85]], "Ti": [[4.1, 4.27, 9.14], [9.79, 4.32, 7.89], [9.83, 5.47, 10.74], [6.7, 9.39, 2.47], [8.44, 7.59, 8.95], [8.34, 3.02, 5.45], [5.87, 8.82, 6.77], [5.42, 3.43, 4.76], [8.39, 0.16, 9.16]]}}, "density": {"method": "The volume that VASP's r²SCAN+rVV10 gave after the learned potential's quench.", "known_error": "It was 4% from the measured density (root mean square) in 45 oxide glasses and dense films.", "g_per_cm3": 6.82}, "thermal_conductivity": {"method": "Calculated by the harmonic theory of Allen and Feldman, in r²SCAN+rVV10 without spin, by our plane-wave PAW DFT code. That relaxed the cell's atoms again at its volume, to 0.003 eV/Å, and found its force constants by perturbation theory, at 500 eV and Γ. They were interpolated to 4×4×4 wavevectors, with the long-ranged forces of the Born charges. A mode's diffusivity sums its couplings to the others by the heat flux, and we gave that sum's delta function a Gaussian's standard deviation of 1.1 meV, which is four spacings of the lower half of the modes. The modes have Bose–Einstein statistics, and the structure is frozen at every temperature. Anharmonicity, the long free paths of sound waves, any electrons' heat and a film's interfaces are left out.", "known_error": "It usually reads low, and it failed its check on films. For about 55 bulk oxide glasses at room temperature, it gave a median 0.8 of the measured value, and 0.65 to 1.1 for eight in ten. About a quarter of those were measured as diffusivities, which we multiplied by our own heat capacities. For 19 oxide and nitride films the median was 0.8 too, but that range was 0.5 to 1.6, and it predicted the changes between one laboratory's films no better than assuming none. In–Zn and In–Ga–Zn oxides read 0.45 to 0.75, and no oxide of Hf or Zr could be checked. Other temperatures are nearly unchecked, and the cold values can be much lower still, as Si₃N₄'s was at 100 K.", "at_300_k_w_per_m_k": 0.799, "along_x_y_and_z_at_300_k_w_per_m_k": [0.824, 0.818, 0.754], "by_temperature_w_per_m_k": {"100 K": 0.402, "150 K": 0.552, "200 K": 0.661, "250 K": 0.741, "300 K": 0.799, "400 K": 0.873, "500 K": 0.917, "600 K": 0.943}}, "dielectric_response": {"method": "Perturbation theory in r²SCAN+rVV10 by our DFT code, on a shifted 2×2×2 mesh, with the ions' part from the harmonic modes at Γ. One soft mode can dominate that part in a cell.", "known_error": "These weren't themselves checked against measurements. In 356 oxide cells both constants were a median 2% above those of a method in VASP, whose static constant erred by about 25% against measured oxides. That one was 1.6 to 1.8 times too high for five of nine films with much La or Zr, and only 0.4 to 0.6 of the four highest measured constants, those of Nb₂O₅, SrTa₂O₆, LaLuO₃ and a bismuth borate.", "electronic_dielectric_constant": 4.7, "static_dielectric_constant": 27.5, "mean_born_charges_e": {"La": 4.54, "O": -2.55, "Ta": 6.25, "Ti": 4.85}}, "run_times": ["r²SCAN+rVV10 relaxation, perturbation theory with a field and Allen–Feldman sums in our DFT code (98 atoms): 615 s on 16 vCPUs (AMD EPYC)."]}